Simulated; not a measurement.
{"formula": "Tl2Sc2USe6", "space_group": "C2/m", "property": "magnetic ordering temperature, exchange couplings and magnons", "method": {"name": "r²SCAN+rVV10 fit to collinear orders' energies, with a classical Monte Carlo", "program": "The DFT code and UppASD 6.0.2", "known_error": "Our tests had too few crystals with such spins to give its error."}, "notes": ["These values belong to the calculated collinear order, which may well not be the real one, and another order would have others.", "The couplings are from the energies of collinear orders, with the relaxed crystal held. 10 runs were made, in cells of up to 22 atoms. The k-meshes have 30 to 45 points. The order's distortion, which is averaged out of the structure, is left out of these runs too. It lowers the calculated order, so the model can understate that order's stability and its ordering temperature.", "The Curie–Weiss temperature is much rougher than an ordering temperature, and can have the wrong sign where couplings compete.", "With the same couplings, quantum spins S would have mean-field and Curie–Weiss temperatures (S + 1)/S times as large as these classical ones.", "The remaining notes are on the crystal's structure and ground state.", "A partly filled 5f shell has several states in r²SCAN, and a calculation can end in one that is up to 0.1 eV per atom above the lowest, with another gap and another ranking of the magnetic orders.", "The ground state's moments on uranium are the spins alone, without the orbital moments that spin–orbit coupling brings. The real moments on uranium, and their order, may be quite different, or they may vanish.", "r²SCAN puts the filled 5f levels of uranium too high and the empty ones too low, so the real gap may be much wider than r²SCAN's.", "r²SCAN+rVV10 can choose the wrong magnetic order, or give one to a crystal that really has none."], "caution": "Some of these results are doubtful; see the notes after them.", "structure": {"cell": {"a": 6.858, "b": 12.006, "c": 8.03, "beta": 106.51}, "sites": [["Tl", "4g", 0, 0.1631, 0], ["Sc", "4h", 0, 0.3319, 0.5], ["U", "2c", 0, 0, 0.5], ["Se", "4i", 0.2806, 0, 0.3016], ["Se", "8j", 0.2372, 0.1723, 0.6988]], "relaxed_in": "r²SCAN+rVV10", "starting_structure": "a calculated one from the Alexandria database"}, "values": {"curie_temperature_K": null}, "ground_state": {"method": "r²SCAN+rVV10", "program": "dft", "energy_above_hull_meV_per_atom": 16, "magnetic_order": "ferromagnetic", "kind_of_order_is_decided_in_this_method": false}, "notes_on_the_results": {"notes": ["Because of the f moments of U, none of the figures below is given as a value.", "They are fitted to E = −Σ J e·e over pairs of unit vectors, so a positive J favours parallel spins. There are 4 couplings, out to 9.0 Å, which take in those of longer bonds. Of the couplings, 2 are too small to tell from none, and taken as none. The fit misses the energies by 0.05 meV per spin, where those energies span 0.89 meV per spin. So large a misfit could hide weak couplings that matter, so the results are rough. The spins are U 2.0 μB, by the orders' net moments. Spin–orbit coupling is left out, and the functional describes the f moments of U badly, so what follows may be far from the truth. One of the orders lies 0.76 meV per spin below the calculated order.", "The chief couplings in meV, each with the first atom's number of such neighbours: U–U +0.23 (2 at 6.86 Å), −0.19 (4 at 6.91 Å).", "All of one atom's couplings add up to: U −0.30 meV.", "Cooled in UppASD, the model ends in a spiral or canted state, 0.76 meV per spin below this order. In that state the U–U pairs at 6.91 Å that are parallel in this order have a mean cosine of −1.00.", "In a classical Monte Carlo (UppASD) the cooled state orders at 2.2 K, against 4.8 K in mean field. That state isn't the collinear order that was calculated. In one direction its order has next to no stiffness, since its layers or chains are hardly coupled or since couplings cancel, and a lone layer or chain of such spins never quite orders. So the Monte Carlo's figure is only an estimate: the temperature at which the order spreads across the finite sample that was simulated, or across one of its layers. Whether and where the real crystal orders would depend on its anisotropy and on quantum fluctuations, which are left out. The Curie–Weiss temperature is −1.2 K for these classical spins.", "The remaining notes are on the crystal's structure and ground state.", "The magnetic order is undecided, since the lowest states are too close to rank with confidence.", "The gap depends on the order: in r²SCAN+rVV10 and on the same k-points, another state, with opposed spins and no net moment, has a gap that is 0.15 eV wider.", "A distortion to a lower symmetry strains the crystal by up to 0.4%, which is averaged out in the structure that is given."]}, "run_times": {"this_property": ["r²SCAN+rVV10 single point, 10 runs (22 atoms, spin-polarised): from 36 s (40 k-points) to 73 s (45 k-points) on 16 vCPUs (Intel Xeon), summing to 8.6 min.", "UppASD, classical Heisenberg Monte Carlo temperature scan with the model's ground state (2 spins and 6 couplings per cell, supercells of some thousands of spins): 63 s on 16 vCPUs (AMD EPYC).", "Together these used 2.6 vCPU-hours."]}}